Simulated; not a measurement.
{"material": "amorphous SiO₂/largely crystalline HfO₂ with an oxide layer of 75% B and 25% Lu", "family": "dipole layers between amorphous silica and largely crystalline hafnia", "design": {"dopant": "Lu", "codopant": "B", "share": 75}, "added_cations_1e14_per_cm2": {"B": 5.44, "Lu": 1.81}, "method": "Learned potentials made this structure. NEP89 quenched the two films, and PET-MAD relaxed them, and then, with every mass set to 25 u, melted the middle of the stack at 5000 K, held it at 3200 K for 4.5 ps, cooled it to 1400 K in 9 ps and then to 100 K, and relaxed it. r²SCAN at 500 eV (PAW, Γ point, dipole correction) then relaxed it for up to 12 steps, towards 0.12 eV/Å. Atoms tagged 0 stayed where the potentials put them, and those tagged 2 moved as one body. The undoped stacks' and crystalline oxides' values were calculated beforehand in the DFT code, with the same PAW files. A threshold shift is the vacuum step of a blank, which is the same stack with a layer of HfO₂, less this stack's.", "check_against_measurements": "This method missed its check: for six elements, differences between mean shifts were 0.32 V off, where 0.25 was allowed and predicting no change gives 0.44. That supports a large change's direction, and not its size. The other quantities are unchecked. No measured shift was compared for B. No measured shift was compared for Lu.", "limits": "There is no silicon channel, gate metal or fixed charge, and the layer was put at the interface by hand. The potentials have no explicit long-range electrostatics. PET-MAD's energies favour large dipoles more than r²SCAN's do, so it probably exaggerates differences between layers. The slab's free faces can set its gap. The melt's height is fixed by an assumed volume for each oxide, which the added thickness mostly repeats.", "note": "This is one small glass. Its step scatters from glass to glass by 0.6 to 1.2 V, depending on the layer, so only the mean of many is a prediction. A state's shares are as the DFT code divides it among the atoms, and another division would give other shares.", "zero_of_the_shifts": "The blank only adds HfO₂ to HfO₂, which should shift nothing, yet its vacuum step lies 0.26 ± 0.05 V from that of the stack with no layer, for an unknown cause. So the zero of these shifts is unsure by about that much, and those from the blank were mostly more negative than the measured ones. This layer's mean shift is negative from the blank and positive from the stack with no layer, so the calculation doesn't show which way it moves a threshold.", "threshold_shift_of_all_cells_V": {"mean": -0.133, "standard_error": 0.079, "cells": 128, "mean_from_the_stack_with_no_layer": 0.132}, "r2SCAN": {"vacuum_step_hafnia_less_silica_eV": -2.218, "slab_gap_eV": 3.575, "highest_filled_state_shares": {"Si": 0.07, "O": 0.93, "Hf": 0.0, "Lu": 0.0, "B": 0.0}, "lowest_empty_state_shares": {"Si": 0.0, "O": 0.41, "Hf": 0.59, "Lu": 0.0, "B": 0.0}, "threshold_shift_V": 0.301, "largest_force_left_eV_per_angstrom": 0.051, "dopants": {"B": {"effective_coordination_number": 2.89, "oxygen_bond_angstrom": 1.37, "share_of_its_oxygens_on_Si": 0.0, "share_of_its_oxygens_on_Hf": 0.6}, "Lu": {"effective_coordination_number": 3.9, "oxygen_bond_angstrom": 2.112, "share_of_its_oxygens_on_Si": 0.2, "share_of_its_oxygens_on_Hf": 0.4}}, "Si_O_Si_bridges": 46, "oxygens_on_one_Si": 3, "O_O_bonds": 0}, "structure_from_the_learned_potentials": {"cell_angstrom": [10.5, 10.5, 29.0], "elements": "Si Si O O Si O Si O O O O O Si O O O Si O O O O Si O O Si O O O O O Si O O O O O O Si O O Si O O O Si O O O O O O Si O Si O O O Si O Si Si O Si Si Si Si Si O Si O Si O O O O Hf O Hf O O Hf O O Hf Hf Hf O Hf Hf O Hf O O O O O O O O Hf Hf O O O Hf Hf O Hf O O O O O Hf O O Hf Hf O O O Hf O O O O O Hf O O O Hf Hf O O O O Hf Hf Hf O O O O O O O O O Lu B Lu O O B B B O O B O B O O", "tags": "11101100101010010100111100111001100011101110011100100000011110100000011022212222111112112111122221212221221222112112221111211121112221221121212111111111111111111111", "positions_angstrom": [[9.622, 7.358, 11.712], [0.515, 4.586, 11.499], [9.44, 7.61, 10.121], [8.092, 8.083, 7.858], [0.202, 2.83, 9.154], [6.18, 6.903, 10.015], [3.524, 4.917, 7.883], [3.116, 3.634, 6.939], [1.78, 9.616, 10.444], [4.098, 6.416, 5.391], [3.928, 3.187, 11.466], [0.769, 2.7, 5.962], [1.281, 9.638, 12.005], [2.774, 8.664, 6.361], [2.64, 6.227, 7.524], [7.639, 1.395, 9.798], [5.498, 5.743, 6.023], [0.319, 4.257, 9.92], [1.29, 6.825, 5.435], [4.812, 10.078, 5.955], [4.094, 8.421, 10.314], [3.486, 4.686, 11.06], [10.081, 5.818, 11.937], [3.808, 0.572, 10.878], [6.309, 0.128, 6.149], [5.06, 5.32, 7.53], [5.696, 8.058, 12.378], [4.315, 5.987, 11.542], [3.363, 4.674, 9.443], [6.863, 2.955, 7.593], [2.055, 2.389, 6.918], [5.143, 2.028, 9.299], [2.385, 9.345, 13.105], [10.346, 6.828, 7.776], [1.585, 2.335, 8.476], [8.13, 5.674, 8.871], [0.536, 0.542, 12.405], [7.414, 0.995, 11.367], [5.995, 1.606, 11.831], [6.619, 6.899, 5.967], [10.172, 1.776, 11.856], [10.305, 1.728, 10.238], [6.371, 4.148, 10.349], [3.594, 10.123, 8.39], [2.75, 7.057, 6.13], [0.198, 3.238, 12.365], [8.236, 7.562, 12.487], [7.418, 9.885, 11.558], [6.418, 1.572, 5.39], [9.166, 7.465, 5.536], [8.619, 1.616, 12.246], [3.431, 10.082, 6.784], [10.021, 4.987, 6.025], [7.791, 7.989, 6.25], [2.642, 0.963, 6.42], [6.151, 4.342, 5.416], [6.517, 0.387, 7.734], [5.024, 7.369, 11.1], [0.183, 8.439, 12.242], [3.333, 9.818, 9.978], [4.728, 1.912, 10.871], [9.66, 3.036, 7.945], [6.786, 5.457, 9.705], [9.029, 7.041, 8.697], [10.364, 6.546, 6.166], [6.956, 3.012, 5.959], [6.589, 1.735, 8.62], [8.534, 3.008, 5.563], [9.867, 3.431, 6.37], [0.483, 4.935, 17.197], [7.132, 8.751, 12.709], [7.341, 9.453, 5.697], [5.959, 7.37, 23.604], [8.351, 9.119, 21.596], [3.151, 0.37, 23.551], [5.651, 3.902, 17.998], [5.63, 2.12, 21.793], [9.768, 0.366, 22.082], [5.958, 0.371, 23.604], [3.102, 9.121, 21.594], [1.062, 4.771, 15.249], [7.337, 2.945, 17.468], [1.909, 3.461, 19.674], [3.342, 2.014, 19.398], [0.514, 2.122, 19.421], [7.102, 9.119, 23.181], [3.446, 9.306, 18.149], [8.043, 2.168, 19.404], [4.517, 7.37, 22.077], [5.572, 1.207, 15.784], [2.141, 9.049, 19.627], [0.866, 1.488, 15.66], [3.5, 8.438, 15.923], [5.63, 5.619, 21.792], [3.101, 2.121, 21.595], [0.709, 0.367, 23.607], [3.101, 5.623, 21.595], [7.188, 9.323, 14.182], [8.399, 3.871, 23.556], [7.507, 5.923, 19.627], [1.854, 5.617, 23.182], [5.958, 3.871, 23.606], [0.379, 9.119, 21.794], [7.051, 8.001, 19.45], [7.104, 5.619, 23.182], [1.854, 2.118, 23.182], [8.71, 9.242, 17.223], [7.103, 2.119, 23.182], [0.709, 3.868, 23.61], [3.149, 3.87, 23.55], [4.527, 2.145, 17.711], [1.859, 6.843, 19.179], [8.351, 2.121, 21.598], [9.126, 3.817, 16.912], [8.616, 5.555, 17.997], [3.151, 7.37, 23.553], [9.766, 7.368, 22.082], [4.518, 3.871, 22.078], [4.542, 0.382, 20.006], [9.628, 2.168, 17.959], [9.621, 3.532, 20.019], [3.567, 5.703, 19.397], [0.379, 5.618, 21.795], [5.642, 5.808, 18.763], [4.272, 7.615, 19.975], [9.368, 7.188, 19.907], [0.378, 2.118, 21.797], [5.503, 9.281, 19.172], [4.415, 3.774, 19.872], [10.391, 7.639, 16.565], [0.71, 7.368, 23.607], [1.855, 9.117, 23.181], [9.766, 3.868, 22.083], [9.722, 3.996, 15.105], [8.4, 7.37, 23.557], [8.4, 0.368, 23.555], [7.024, 3.884, 19.737], [8.754, 9.253, 19.332], [4.518, 0.371, 22.079], [0.055, 6.65, 18.289], [5.629, 9.121, 21.791], [9.556, 0.563, 20.001], [8.351, 5.622, 21.597], [1.883, 1.787, 17.782], [3.458, 4.956, 17.563], [2.052, 4.958, 11.76], [5.504, 9.184, 17.143], [3.207, 1.165, 15.931], [0.062, 9.772, 15.728], [7.175, 10.438, 15.858], [9.846, 8.885, 16.536], [1.773, 8.417, 14.811], [1.307, 6.452, 14.484], [2.913, 4.081, 15.404], [10.229, 0.697, 15.631], [3.851, 4.531, 16.266], [1.991, 1.479, 16.465], [0.314, 8.885, 18.846], [1.829, 0.53, 19.912], [4.13, 8.956, 16.938], [5.197, 4.428, 16.119], [4.464, 1.5, 16.411], [7.16, 0.169, 19.104], [8.977, 1.07, 15.544]]}, "structure_after_r2SCAN": {"cell_angstrom": [10.5, 10.5, 29.0], "elements": "Si Si O O Si O Si O O O O O Si O O O Si O O O O Si O O Si O O O O O Si O O O O O O Si O O Si O O O Si O O O O O O Si O Si O O O Si O Si Si O Si Si Si Si Si O Si O Si O O O O Hf O Hf O O Hf O O Hf Hf Hf O Hf Hf O Hf O O O O O O O O Hf Hf O O O Hf Hf O Hf O O O O O Hf O O Hf Hf O O O Hf O O O O O Hf O O O Hf Hf O O O O Hf Hf Hf O O O O O O O O O Lu B Lu O O B B B O O B O B O O", "tags": "11101100101010010100111100111001100011101110011100100000011110100000011022212222111112112111122221212221221222112112221111211121112221221121212111111111111111111111", "positions_angstrom": [[9.64, 7.343, 11.691], [0.552, 4.58, 11.48], [9.481, 7.609, 10.106], [8.092, 8.083, 7.858], [0.204, 2.826, 9.149], [6.169, 6.914, 9.996], [3.524, 4.917, 7.883], [3.116, 3.634, 6.939], [1.772, 9.609, 10.462], [4.098, 6.416, 5.391], [3.967, 3.185, 11.48], [0.769, 2.7, 5.962], [1.279, 9.624, 12.025], [2.774, 8.664, 6.361], [2.64, 6.227, 7.524], [7.649, 1.4, 9.795], [5.498, 5.743, 6.023], [0.336, 4.254, 9.912], [1.29, 6.825, 5.435], [4.812, 10.078, 5.955], [4.082, 8.425, 10.309], [3.529, 4.68, 11.056], [10.132, 5.816, 11.927], [3.798, 0.572, 10.88], [6.309, 0.128, 6.149], [5.06, 5.32, 7.53], [5.706, 8.091, 12.354], [4.322, 6.001, 11.548], [3.375, 4.67, 9.446], [6.863, 2.955, 7.593], [2.055, 2.389, 6.918], [5.153, 2.027, 9.312], [2.401, 9.286, 13.1], [10.346, 6.828, 7.776], [1.585, 2.335, 8.476], [8.13, 5.674, 8.871], [0.58, 0.552, 12.431], [7.443, 0.987, 11.36], [6.013, 1.565, 11.829], [6.619, 6.899, 5.967], [10.201, 1.771, 11.867], [10.325, 1.733, 10.251], [6.378, 4.168, 10.371], [3.594, 10.123, 8.39], [2.75, 7.057, 6.13], [0.248, 3.238, 12.373], [8.215, 7.482, 12.406], [7.48, 9.877, 11.554], [6.418, 1.572, 5.39], [9.166, 7.465, 5.536], [8.644, 1.623, 12.243], [3.431, 10.082, 6.784], [10.021, 4.987, 6.025], [7.791, 7.989, 6.25], [2.642, 0.963, 6.42], [6.151, 4.342, 5.416], [6.517, 0.387, 7.734], [5.024, 7.384, 11.087], [0.148, 8.456, 12.256], [3.32, 9.821, 9.975], [4.742, 1.895, 10.881], [9.66, 3.036, 7.945], [6.792, 5.468, 9.715], [9.029, 7.041, 8.697], [10.364, 6.546, 6.166], [6.956, 3.012, 5.959], [6.589, 1.735, 8.62], [8.534, 3.008, 5.563], [9.867, 3.431, 6.37], [0.751, 4.801, 17.032], [7.176, 8.716, 12.666], [7.341, 9.453, 5.697], [6.254, 7.163, 23.602], [8.646, 8.912, 21.595], [3.446, 0.162, 23.549], [5.921, 3.724, 17.974], [5.925, 1.913, 21.791], [10.063, 0.159, 22.08], [6.253, 0.163, 23.602], [3.396, 8.914, 21.592], [1.24, 4.568, 15.018], [7.62, 2.779, 17.467], [2.194, 3.232, 19.689], [3.637, 1.81, 19.394], [0.805, 1.903, 19.402], [7.397, 8.912, 23.179], [3.741, 9.112, 18.118], [8.336, 1.995, 19.381], [4.812, 7.163, 22.075], [5.846, 1.029, 15.787], [2.449, 8.85, 19.614], [1.122, 1.514, 15.659], [3.784, 8.283, 15.874], [5.925, 5.412, 21.79], [3.396, 1.914, 21.593], [1.004, 0.159, 23.605], [3.396, 5.416, 21.593], [7.333, 9.234, 14.157], [8.694, 3.664, 23.554], [7.822, 5.725, 19.609], [2.149, 5.41, 23.18], [6.253, 3.664, 23.604], [0.674, 8.911, 21.792], [7.357, 7.804, 19.442], [7.399, 5.412, 23.18], [2.149, 1.91, 23.18], [9.052, 9.099, 17.222], [7.398, 1.912, 23.18], [1.004, 3.661, 23.608], [3.444, 3.662, 23.548], [4.809, 1.957, 17.709], [2.152, 6.636, 19.15], [8.646, 1.914, 21.596], [9.403, 3.653, 16.861], [8.932, 5.385, 17.982], [3.446, 7.163, 23.551], [10.061, 7.16, 22.08], [4.813, 3.664, 22.076], [4.83, 0.163, 20.004], [9.916, 2.006, 17.946], [9.916, 3.318, 20.022], [3.866, 5.513, 19.39], [0.674, 5.41, 21.793], [5.946, 5.618, 18.753], [4.56, 7.429, 19.97], [9.688, 6.978, 19.888], [0.673, 1.911, 21.795], [5.812, 9.084, 19.146], [4.708, 3.578, 19.875], [10.797, 7.582, 16.541], [1.005, 7.16, 23.605], [2.15, 8.909, 23.179], [10.062, 3.66, 22.081], [9.845, 3.887, 15.041], [8.695, 7.163, 23.555], [8.695, 0.161, 23.553], [7.32, 3.702, 19.738], [9.064, 9.055, 19.33], [4.813, 0.164, 22.077], [0.371, 6.464, 18.211], [5.924, 8.913, 21.789], [9.847, 0.362, 20.0], [8.646, 5.415, 21.595], [2.179, 1.559, 17.783], [3.743, 4.743, 17.586], [2.089, 4.923, 11.769], [5.8, 8.974, 17.117], [3.477, 1.166, 15.849], [0.439, 9.754, 15.809], [7.463, 10.272, 15.871], [10.23, 8.824, 16.573], [1.997, 8.25, 14.813], [1.434, 6.308, 14.406], [3.12, 4.065, 15.388], [10.533, 0.644, 15.637], [4.093, 4.388, 16.256], [2.274, 1.412, 16.437], [0.614, 8.696, 18.846], [2.131, 0.315, 19.914], [4.422, 8.768, 16.905], [5.437, 4.232, 16.1], [4.739, 1.372, 16.382], [7.458, -0.036, 19.081], [9.264, 0.944, 15.518]]}, "run_times": ["melt and quench of 2 cells with the learned potential PET-MAD, 64 runs (164 atoms): 1,990 to 3,538 s each on 4 vCPUs (AMD EPYC, Intel Xeon).", "r²SCAN relaxation, 128 runs (164 atoms): 103 to 1,039 s each on 16 vCPUs (AMD EPYC, Intel Xeon).", "HSE06 single point, 4 runs (164 atoms): 439 to 869 s each on 16 vCPUs (AMD EPYC, Intel Xeon)."]}